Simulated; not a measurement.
{"formula": "Sr3Pd4In2", "space_group": "C2/m", "property": "orbital make-up of the electronic states", "method": {"name": "r²SCAN, with Löwdin's projections of the states", "program": "our DFT code", "known_error": "In our tests on 61 crystals, our DFT code and VASP agreed within 0.05 eV on a centre and 1 point on a share nine times in ten, but another choice of orbitals often changes a share by 10 to 60% of itself, and typically moves a centre by 0.1 eV, or by 0.3 for an early metal's d and 0.7 for a metal's p."}, "notes": ["Our DFT code projects the states on free atoms' orbitals, made orthogonal by Löwdin's method, and our own script averages over energy, so counts and shares are approximate.", "A shell's centre is the mean energy of the middle 80% of its filled states, over all its element's atoms, and its marks are the means around their 10% and 90% points. Its count includes its share of the bonds, so a formally empty shell has one too.", "Energies are from the Fermi level, and states are counted down to −12 eV, or −17 for In 5s and In 5p. A shell may have gaps between its marks, so its centre is a mean and needn't be a level. Weight in a distant band can pull a mark far out, and the centre too.", "Densities of states are of both spins, and are converged to about 5%, except beside narrow peaks and in dips. Those at the Fermi level are averaged over about 0.1 eV, so beside a steep edge they take in its tail.", "The rest of the states lies in shells that aren't named, such as most elements' outer s, or in no orbital, as between the atoms. Most metals' empty p shells aren't projected on, so their neighbours' counts and shares take in part of that weight.", "The empty d shell of Sr is projected on for the shares, and not for the counts.", "The d shell of Sr is wide enough to take in part of the neighbours' states, so its weight at the Fermi level can be too high.", "These states are calculated without spin–orbit coupling, which would split In 5p."], "structure": {"cell": {"a": 11.066, "b": 4.574, "c": 9.047, "beta": 98.92}, "sites": [["Sr", "2a", 0, 0, 0], ["Sr", "4i", 0.3758, 0, 0.6163], ["Pd", "4i", 0.087, 0, 0.6355], ["Pd", "4i", 0.267, 0, 0.9137], ["In", "4i", 0.3197, 0, 0.2193]], "relaxed_in": "r²SCAN", "starting_structure": "a calculated one from the Alexandria database"}, "values": {"filled_shells": {"Pd 4d": {"electrons_per_atom": 9.5, "centre_eV": -2.84, "lower_mark_eV": -3.9, "upper_mark_eV": -1.9}, "In 5s": {"electrons_per_atom": 1.4, "centre_eV": -5.72, "lower_mark_eV": -7.1, "upper_mark_eV": -1.3}, "In 5p": {"electrons_per_atom": 2.4, "centre_eV": -2.31, "lower_mark_eV": -4.2, "upper_mark_eV": -0.3}}, "states_at_the_fermi_level_per_eV_per_atom": 0.48, "mean_states_per_eV_per_atom_in_ranges_from_the_fermi_level": {"−1.5 to 0 eV": 0.4, "−0.3 to 0 eV": 0.42, "0 to 0.3 eV": 0.51, "0 to 1.5 eV": 0.5}, "shares_at_the_fermi_level_percent": {"In 5p": 36, "Sr 4d": 26, "Pd 4d": 18, "In 5s": 3, "the rest": 17}, "states_at_the_fermi_level_per_eV_per_atom_of_its_element": {"Sr 4d": 0.38, "Pd 4d": 0.19, "In 5s": 0.061, "In 5p": 0.79}}, "ground_state": {"method": "r²SCAN", "program": "our DFT code", "energy_above_hull_meV_per_atom": 11, "magnetic_order": "none"}, "notes_on_the_results": {"notes": ["Within 1.5 eV of the Fermi level the density of states, per eV and atom and averaged over about 0.1 eV, is highest (0.68) at the upper end of that range. Within 1.5 eV of the Fermi level it is lowest (0.35) at −1.15 eV."]}, "run_times": {"this_property": ["Our DFT code, r²SCAN single point with density of states, 2 runs (9 atoms, 324 k-points, 2,048-point k-mesh for the density of states): 38 to 42 s each on 16 vCPUs (AMD EPYC).", "Of these, the runs added for the analysis of the shells (methods run: r²SCAN) used 10 vCPU-minutes.", "Of these, the runs added for the analysis of the Fermi level (methods run: r²SCAN) used 11 vCPU-minutes.", "A calculation may also rest on runs that weren't added for it."]}}